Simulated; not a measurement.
{"formula": "Al2SbAs", "space_group": "P-4m2", "property": "a dopant's or impurity's charge states, levels and formation energy", "of": {"defect": "Zr on Al's site"}, "series": ["Guests on Al's site in Al2SbAs (P-4m2)", "Zr on Al's site in different crystals"], "results": {"r²SCAN+rVV10": {"method": {"name": "r²SCAN+rVV10 supercell at one k-point, searched from several starting structures in PBEsol, corrected for its size, and set against HSE06's band edges, with the energies of the states that are stable or nearly so from a larger supercell of 96 atoms at four k-points", "program": "VASP 6.6.1 for the supercells and the alignment of the band edges, and our DFT code for the host's permittivities, gap in HSE06 and competing phases, with our own scripts for the search, the relaxations and the size correction", "known_error": "As it's run here, against 33 measured levels of 4d and 5d metals on a site (21 in Si or Ge), this method was 0.18 eV off on average, or 14% of the gap (35% at worst), and mostly too high, where guessing mid-gap is 26% off. Any that it didn't find in the gap (5) count as at its edge. That passed our mark. As it's run here, 16 levels of single donors were 0.12 eV from measured ones on average, or 39% of their mean depth. It gave no value for 4 more, which may be the harder ones. The tests of the method as it's run here weren't blind: the calculation, and our rules for which values count, were refined after results on those cases had been seen, though nothing was fitted to them. With earlier builds and no larger supercell, a blind test missed our pass mark on 20 donors, whose depths were 0.15 eV from measured ones on average (75% of the mean depth). Formation energies were checked only for 8 interstitial 3d metals in Si, and were 0.43 eV (16%) from measured ones on average, and mostly too low.", "formation_energies": "They are VASP's, all lowered by 0.01 eV, which is our DFT code's difference from it on single points at a charge of +1, each with its own elements. That is because VASP's PAW files here are lighter."}, "values": {"host_band_gap_in_HSE06_eV": 1.33, "stable_charges": [1, 0], "further_charges_may_be_stable": true, "transition_levels": [{"charges": "+1/0", "rests_on": "the carrier's orbital in the distorted cell without it, which avoids self-interaction", "above_valence_band_eV": 0.98, "below_conduction_band_eV": 0.35, "kind": "electron localised at the defect"}], "formation_energy_with_fermi_level_at_valence_band_top_eV": {"+1": 1.48, "0": 2.45, "-1": 4.25}, "formation_energy_with_fermi_level_in_mid_gap_eV": 2.14, "growth_for_these_energies": {"favours_the_defect": "most", "chemical_potentials_from_elements_at_0_K_eV": {"Zr": -1.66, "Al": -0.15}, "in_equilibrium_with": ["the phases into which the crystal would decompose, in its place", "solid AlAs from the Materials Project", "solid ZrAs from the Materials Project"]}, "unpaired_electrons": {"+1": 0, "0": 1}, "capture_of_a_carrier": {"charge_before": 0, "captures": "hole", "zero_phonon_line_eV": 0.98, "relaxation_energy_eV": 0.13, "mean_phonon_energy_meV": 29, "huang_rhys_factor": 4.6, "classical_barrier_to_nonradiative_capture_eV": 1.32, "emission_peak_if_radiative_eV": 0.84, "emission_width_at_300_K_eV": 0.21}}, "bader_charges": {"method": "Bader's partition of r²SCAN+rVV10's density in our DFT code, on VASP's structures and spins, in units of e. They are usually much smaller than formal charges.", "by_the_cell's_charge": {"+1": {"guest": 1.69, "atom_that_it_replaces": 1.99, "nearest_neighbours": [{"element": "Sb", "count": 2, "mean_charge": -1.65, "in_the_perfect_crystal": -1.91}, {"element": "As", "count": 2, "mean_charge": -1.9, "in_the_perfect_crystal": -2.06}]}}}, "second_code": {"method": "Our DFT code repeated the stable states in r²SCAN+rVV10 as single points on VASP's structures and spins, with its own PAW files and its own energies of the elements. It then searched each for a lower electronic state, with the spin free and the atoms held. The structures, the band edges, any change in a larger supercell and any hydrogen-like estimate are taken from the first calculation, so those aren't checked. For a localised carrier only the closed shell at its structure was repeated, since its energy is taken from that.", "levels_above_valence_band": {"(+1/0)": {"VASP_eV": 0.98, "dft_eV": 0.98, "difference_as_percent_of_the_gap": 0.0}}, "formation_energy_from_the_elements_in_mid_gap": {"VASP_eV": 0.64, "dft_eV": 0.64, "difference_as_percent": -0.8}, "search_by_charge": {"+1": "It found no state more than 0.05 eV lower."}}}, "HSE06": {"method": {"name": "HSE06 supercell at one k-point, with the atoms relaxed from where r²SCAN+rVV10 left them after a search in PBEsol, and corrected for its size, with r²SCAN+rVV10's changes of energy in a larger supercell of 96 atoms at four k-points", "program": "Our DFT code, after the semilocal runs in VASP 6.6.1, with our own scripts for the search, the relaxations and the size correction", "known_error": "As it's run here, against 33 measured levels of 4d and 5d metals on a site (21 in Si or Ge), this method was 0.12 eV off on average, or 10% of the gap (32% at worst), and mostly too high, where guessing mid-gap is 26% off. Any that it didn't find in the gap (6) count as at its edge. That passed our mark. As it's run here, 19 levels of single donors were 0.10 eV from measured ones on average, or 32% of their mean depth. It gave no value for 1 more, which may be the harder ones. The tests of the method as it's run here weren't blind: the calculation, and our rules for which values count, were refined after results on those cases had been seen, though nothing was fitted to them. With an earlier build of VASP, no larger supercell and the atoms held, a blind test missed our pass mark on 20 donors, whose depths were 0.13 eV from measured ones on average (59% of the mean depth)."}, "values": {"host_band_gap_eV": 1.34, "stable_charges": [1, 0], "further_charges_may_be_stable": true, "transition_levels": [{"charges": "+1/0", "above_valence_band_eV": 0.93, "below_conduction_band_eV": 0.41}], "capture_of_a_carrier": {"charge_before": 0, "captures": "hole", "zero_phonon_line_eV": 0.93, "relaxation_energy_eV": 0.15, "mean_phonon_energy_meV": 28, "huang_rhys_factor": 5.5, "classical_barrier_to_nonradiative_capture_eV": 1.0, "emission_peak_if_radiative_eV": 0.78, "emission_width_at_300_K_eV": 0.22}}}, "DD-RSH-CAM": {"method": {"name": "DD-RSH-CAM supercell at one k-point, with the atoms relaxed from where r²SCAN+rVV10 left them after a search in PBEsol, and corrected for its size, with r²SCAN+rVV10's changes of energy in a larger supercell of 96 atoms at four k-points", "program": "Our DFT code, after the semilocal runs in VASP 6.6.1, with our own scripts for the search, the relaxations and the size correction", "known_error": "As it's run here, against 31 measured levels of 4d and 5d metals on a site (21 in Si or Ge), this method was 0.17 eV off on average, or 13% of the gap (32% at worst), and mostly too high, where guessing mid-gap is 25% off. Any that it didn't find in the gap (6) count as at its edge. That passed our mark. It gave no value for 2 more. As it's run here, 20 levels of single donors were 0.15 eV from measured ones on average, or 50% of their mean depth, and mostly too deep. The tests of the method as it's run here weren't blind: the calculation, and our rules for which values count, were refined after results on those cases had been seen, though nothing was fitted to them. With an earlier build of VASP, no larger supercell and the atoms held, a blind test missed our pass mark on 17 donors, whose depths were 0.19 eV from measured ones on average (79% of the mean depth)."}, "values": {"host_band_gap_eV": 1.42, "stable_charges": [1, 0], "further_charges_may_be_stable": true, "transition_levels": [{"charges": "+1/0", "above_valence_band_eV": 0.97, "below_conduction_band_eV": 0.46}], "capture_of_a_carrier": {"charge_before": 0, "captures": "hole", "zero_phonon_line_eV": 0.97, "relaxation_energy_eV": 0.15, "mean_phonon_energy_meV": 28, "huang_rhys_factor": 5.3, "classical_barrier_to_nonradiative_capture_eV": 1.15, "emission_peak_if_radiative_eV": 0.82, "emission_width_at_300_K_eV": 0.21}}}}, "agreement": "The functionals r²SCAN+rVV10, HSE06 and DD-RSH-CAM agree that this defect can turn positive (a donor level), and that it is stable at a charge of +1 and 0. A level counts here however deep it is, and needn't dope the crystal. Further charges may be stable in each. The one level that can be compared is (+1/0): r²SCAN+rVV10, HSE06 and DD-RSH-CAM put it 74%, 69% and 68% of the way up their gaps, and differ by 6% of the gap. These results aren't independent: the hybrids start from r²SCAN+rVV10's structures and spins, or from each other's, and try no other charge, and r²SCAN+rVV10 takes HSE06's band edges.", "formation_energy_from_the_elements_in_mid_gap": {"about": "The guest comes from its element at 0 K, and any atom that it replaces returns to its own, so no compound limits their chemical potentials. The Fermi level is in the middle of HSE06's gap, and each method has its own lowest charge there. The elements have r²SCAN's structures and magnetic orders in each method, but for weak moments and moves worth under 0.05 eV, and any change that r²SCAN found in a larger supercell is added in each. Unless it's noted otherwise, the r²SCAN and rev-vdW-DF2 values are VASP's, shifted by our DFT code's difference from it on single points in r²SCAN. The HSE06 value comes from the same code and supercells as its levels, with no dispersion forces. The rev-vdW-DF2 value comes from single points in VASP on r²SCAN's structures and spins, at each charge within 0.5 eV of the lowest in r²SCAN. HSE06's and rev-vdW-DF2's formation energies haven't been checked against measurements. HSE06's value rests on elemental Zr, and a hybrid is poorly suited to a metal with partly filled d bands.", "r²SCAN+rVV10": {"program": "VASP, shifted towards our DFT code", "charge": 1, "energy_eV": 0.64}, "HSE06": {"program": "our DFT code", "charge": 1, "energy_eV": 0.83, "by_charge_with_fermi_level_at_valence_band_top_eV": {"+1": 0.16, "0": 1.09}}, "rev-vdW-DF2": {"program": "VASP, shifted towards our DFT code", "charge": 1, "energy_eV": 0.92}, "agreement": {"on_the_sign": "they agree", "spread_eV": 0.28, "spread_as_percent_of_the_mean_size": 35}}, "explaining_quantities": {"about": "These are for the first supercell, and the charges that came out stable, except those whose energy is only an estimate. Each functional relaxes from the last one's structure, and stops once it's predicted to gain under 8 meV more (16 in r²SCAN, after its first step), so distances may be a few hundredths of an Å off its own minimum, or still the last one's. One k-point can split bonds that should be equal, by as much as 6% for a soft centre in a narrow gap, and so a splitting of that size doesn't show a real distortion. A guest's move off its site may be false too. Orbitals are Kohn–Sham ones at the supercell's one k-point, which misses the band edges, and count from that functional's own valence-band top with no correction for the cell's charge, so they aren't transition levels. The nearest atoms needn't all be bonded.", "host_band_edges_on_r²SCAN+rVV10's_structure_with_the_mean_potentials_aligned": {"r²SCAN+rVV10": {"valence_band_top_eV": 0.0, "conduction_band_bottom_eV": 1.02}, "HSE06": {"valence_band_top_eV": -0.25, "conduction_band_bottom_eV": 1.08}}, "host_static_permittivity_in_r²SCAN_principal_values": [11.1, 11.1, 11.2], "r²SCAN+rVV10": {"moments_and_shares": "within VASP's atomic spheres", "nearest_atoms_of_the_replaced_atom_Å": {"As": [2.49, 2.5], "Sb": [2.63, 2.63]}, "by_charge": {"+1": {"nearest_atoms_Å": {"As": [2.63, 2.63], "Sb": [2.79, 2.79]}, "guest_off_its_site_Å": 0.16, "largest_move_of_a_host_atom_Å": 0.22, "the_cell's_moment_μB": 0, "highest_filled_orbital": {"eV": -0.38, "percent_on_the_guest": 2}, "lowest_empty_orbital": {"eV": 0.97, "percent_on_the_guest": 77}}, "0": {"nearest_atoms_Å": {"As": [2.62, 2.62], "Sb": [2.8, 2.8]}, "guest_off_its_site_Å": 0.33, "largest_move_of_a_host_atom_Å": 0.29, "percent_of_the_trapped_carrier_on_the_guest": 77}}}, "HSE06": {"moments_and_shares": "Hirshfeld's and Voronoi's, in our DFT code", "nearest_atoms_of_the_replaced_atom_Å": {"As": [2.5, 2.5], "Sb": [2.62, 2.62]}, "by_charge": {"+1": {"nearest_atoms_Å": {"As": [2.6, 2.61], "Sb": [2.77, 2.77]}, "guest_off_its_site_Å": 0.16, "largest_move_of_a_host_atom_Å": 0.19, "the_cell's_moment_μB": 0, "highest_filled_orbital": {"eV": -0.42, "percent_on_the_guest": 1}, "lowest_empty_orbital": {"eV": 1.39, "percent_on_the_guest": 48}}, "0": {"nearest_atoms_Å": {"As": [2.63, 2.64], "Sb": [2.84, 2.84]}, "guest_off_its_site_Å": 0.34, "largest_move_of_a_host_atom_Å": 0.31, "the_cell's_moment_μB": 1, "moment_on_the_guest_μB": 0.71, "highest_filled_orbital": {"eV": 0.6, "percent_on_the_guest": 58}, "lowest_empty_orbital": {"eV": 1.8, "percent_on_the_guest": 8}}}}, "DD-RSH-CAM": {"moments_and_shares": "Hirshfeld's and Voronoi's, in our DFT code", "nearest_atoms_of_the_replaced_atom_Å": {"As": [2.5, 2.5], "Sb": [2.62, 2.62]}, "by_charge": {"+1": {"nearest_atoms_Å": {"As": [2.6, 2.61], "Sb": [2.77, 2.77]}, "guest_off_its_site_Å": 0.16, "largest_move_of_a_host_atom_Å": 0.19, "the_cell's_moment_μB": 0, "highest_filled_orbital": {"eV": -0.42, "percent_on_the_guest": 1}, "lowest_empty_orbital": {"eV": 1.48, "percent_on_the_guest": 45}}, "0": {"nearest_atoms_Å": {"As": [2.63, 2.64], "Sb": [2.83, 2.83]}, "guest_off_its_site_Å": 0.34, "largest_move_of_a_host_atom_Å": 0.31, "the_cell's_moment_μB": 1, "moment_on_the_guest_μB": 0.7, "highest_filled_orbital": {"eV": 0.56, "percent_on_the_guest": 58}, "lowest_empty_orbital": {"eV": 1.87, "percent_on_the_guest": 8}}}}}, "structure": {"host": {"relaxed_in": "r²SCAN+rVV10", "relaxed_by": "our DFT code", "cell": {"a": 4.179, "c": 5.918}, "sites": [["Al", "2g", 0, 0.5, 0.2691], ["Sb", "1a", 0, 0, 0], ["As", "1c", 0.5, 0.5, 0.5]], "starting_structure": "an ordered model of a disordered alloy, made by putting other elements into a structure from the Materials Project or the Crystallography Open Database and relaxing it with the learned potential PET-OMat"}, "defect_in_r²SCAN+rVV10": {"supercell_vectors_Å": [[-4.179, -8.358, -5.918], [4.179, -8.358, 5.918], [-8.358, 4.179, 5.918]], "the_16_nearest_atoms_from_the_guest_by_charge_Å": {"+1": [["As", -2.29, -0.02, 1.28], ["As", 2.29, -0.01, 1.31], ["Sb", 0.01, 2.11, -1.82], ["Sb", 0.0, -2.12, -1.81], ["Al", -2.13, 2.1, 2.6], ["Al", 2.13, 2.11, 2.63], ["Al", -2.13, -2.15, 2.6], ["Al", 2.13, -2.14, 2.62], ["Al", -0.01, 4.15, -0.11], ["Al", 0.02, -4.17, -0.12], ["Al", 4.28, -0.01, -0.16], ["Al", -4.3, -0.03, -0.19], ["Al", -2.14, 2.07, -3.38], ["Al", 2.14, 2.07, -3.39], ["Al", -2.14, -2.1, -3.38], ["Al", 2.13, -2.1, -3.39]], "0": [["As", -2.36, -0.01, 1.14], ["As", 2.35, 0.01, 1.17], ["Sb", 0.0, -2.03, -1.93], ["Sb", 0.01, 2.02, -1.93], ["Al", -2.14, 2.12, 2.4], ["Al", -2.13, -2.14, 2.41], ["Al", 2.14, -2.11, 2.44], ["Al", 2.14, 2.12, 2.44], ["Al", 0.0, 4.11, -0.33], ["Al", 0.04, -4.12, -0.32], ["Al", 4.3, 0.01, -0.33], ["Al", -4.31, -0.01, -0.36], ["Sb", -0.01, 2.07, 3.97], ["Sb", -0.01, -2.08, 3.97], ["Al", 2.08, -2.08, -3.53], ["Al", -2.08, 2.08, -3.53]]}}}, "notes": {"on all the methods": ["Charges from +1 to −1 were calculated, in a supercell of 48 atoms whose images lie 11.1 Å apart. There, at one mean-value k-point, away from Γ, VASP relaxed 26 defect structures with PBEsol, and then, with r²SCAN+rVV10, the best at each charge that the defect held. A relaxation stops, often at its first step in the second functional, once it is predicted to gain under 4 meV more in the first or 8 meV in the second (16 after its first step), and that gain is counted. One that runs out of steps may have up to 50 meV left. The size correction (after Kumagai and Oba) uses a static permittivity of 11.1 to 11.2 by axis. Of the structures in PBEsol, 12 began from random distortions, at charges of +1, 0 and −1. Where PBEsol left other forms near the best there, the lowest few were relaxed in r²SCAN+rVV10 too. Last, one in PBEsol began from the best structure of a nearby charge. That stage found no clearly lower state that is counted. Since the first supercell's size can decide between close structures, one more of them, at a charge of +1, was relaxed in r²SCAN+rVV10 in a larger one too. No clearly lower state came of that.", "Only the nearest neighbours are listed, so longer bonds may be left out.", "Every value leaves out spin–orbit coupling, which in r²SCAN+rVV10 narrows the host's gap by 0.17 eV (17%).", "The host was relaxed with its symmetry kept. On a coarser k-mesh that both codes took, VASP's gap with the supercell's PAW files differs from our DFT code's in HSE06 by +0.025 eV (+1.9%), and in DD-RSH-CAM by +0.101 eV (+7.2%). The conduction-band bottom is set by our DFT code's gap, so depths below it from VASP's cells would change by as much against VASP's own.", "DD-RSH-CAM's share of exact exchange comes from the electronic permittivity in r²SCAN, and wasn't made self-consistent. Fitted to the screening in the random-phase approximation on r²SCAN's bands, its inverse range is 1.17 Å⁻¹.", "The search can still miss a lower structure. In 91 settled defects of a random sample, twelve further random starting structures at each charge that they held lowered the least energy at some Fermi level by over 0.1 eV in 11, in r²SCAN's first supercell. The median of those falls was 0.4 eV (17% of the gap), and the largest 1.9 eV. Counting unstable charges too, 27 of 424 states fell by over 0.1 eV. This record's values include no such further random structures.", "To scale any error here, 0.1 eV is 7.5% of this crystal's gap in HSE06. The tests and other runs of ours that the methods' notes cite mostly used earlier builds of the programs."], "on r²SCAN+rVV10": ["Aligned by the mean electrostatic potential, HSE06's valence-band top lies 0.25 eV below r²SCAN+rVV10's, and its conduction-band bottom 0.06 eV above r²SCAN+rVV10's, whose gap is 1.02 eV with the supercell's settings. Unless it is said below, a deep level stays put while those edges move, so its depth changes by that edge's shift.", "With r²SCAN+rVV10, VASP also relaxed the states that are stable or nearly so in a larger supercell, of 96 atoms whose images lie 14.5 Å apart, and corrected them likewise. That changed their energies by +0.01 eV at +1, +0.07 eV at 0 and +0.09 eV at 0 with the electron trapped. In that cell they and the perfect crystal were last relaxed with four k-points in place of one, which by itself changed their energies by up to 0.06 eV, except that a state with a trapped or a widely spread carrier kept one, and takes that change from a state without it. The results include those changes, while the structures and the relaxation that follows a capture are the first cell's. Any other charge takes the change of the nearest one that was repeated without a trapped carrier. Counting from the valence-band top, the first cell alone gave (+1/0) at 0.91 eV.", "At the level (+1/0) the electron is localised on a single Zr (one with 2 As and 2 Sb neighbours). Its energy is taken from the orbital that it fills, in the distorted cell with that orbital empty, since r²SCAN would spread it out, and moves with the conduction-band bottom from r²SCAN to HSE06. It isn't known whether the defect can turn negative, since no starting structure put a second electron into the first one's distortion.", "At a charge of +1, it has 2 As at 2.63 Å and 2 Sb at 2.79 Å, where Al had 2 As at 2.50 Å and 2 Sb at 2.63 Å. At a charge of 0 the defect has the localised electron. 77% of its orbital is on one Zr. The Zr's 2 bonds to As, of 2.63 Å, shorten by 0.01 Å, and its 2 bonds to Sb, of 2.79 Å, hardly change.", "These energies put the crystal 37 meV per atom above its competing phases of other formulas, so it is taken as level with them, which narrows the chemical potentials' range or fixes them.", "At a charge of 0 the defect can capture a hole from the valence-band top, which frees 0.98 eV. The atoms then move, by 2.7 amu^½ Å in mass-weighted distance, and give 0.13 eV to phonons, so the emission peaks at 0.84 eV. Of that relaxation, 0.04 eV is the correction for the cell's size, mostly for the ions' polarisation beyond it. The motion and its forces are only those within the cell. By the forces that set off that motion, the phonons' mean energy is 29 meV, and so the Huang–Rhys factor is 4.6. That makes the band 0.15 eV wide at half its height in the cold, and 0.21 eV at 300 K. The two states' parabolas cross 1.3 eV up, which is the classical barrier to capture without light. Any error in HSE06's gap passes into these energies. Stiff modes rule the phonons' mean energy, so the Huang–Rhys factor is a lower bound. This isn't the light of a transition within Zr's own d or f shells, which wasn't calculated. In our tests of an earlier version of this method in GaN, emission peaks were 0.15 to 0.9 eV too low, or 4 to 26% of its gap. This capture's relaxation rests on one k-point in the first supercell, and has no usable check on more. ", "Where Zr has a partly filled d or f shell, its levels are less sure, since r²SCAN misplaces such a shell.", "The chemical potentials rest on energies at 0 K in r²SCAN+rVV10, by our DFT code, of the elements, the host and any competing phases, each relaxed within its symmetry and searched for lower magnetic states in small cells. Those phases were picked from lists of known and predicted crystals by earlier calculations and learned potentials' estimates, so one may have been missed. Unmeasured cells that seem to be only the host with a little of the guest weren't counted.", "The formation energy depends only on the difference between the two chemical potentials, and other pairs may give the same."], "on HSE06": ["Our DFT code then relaxed the perfect cell and five of the defect's structures in HSE06, on the same lattice but without dispersion forces. The perfect cell's atoms moved by up to 0.01 Å, which gained 0.01 eV, and the defect's structures were given the same moves beforehand. The valence-band top and the gap of 1.34 eV are HSE06's by our DFT code for the crystal's own cell, whose atoms were relaxed likewise, but on a k-mesh and with its symmetry kept. That widened the gap by 0.01 eV.", "At each structure's end our DFT code searched for a lower electronic state, with the net spin free. The atoms were held in that search, so it can miss a state that is lower only once they have moved. For the states that count it found none more than 0.03 eV lower.", "With r²SCAN+rVV10, VASP also relaxed the states that are stable or nearly so in a larger supercell, of 96 atoms whose images lie 14.5 Å apart, and corrected them likewise. That changed their energies by +0.01 eV at +1 and +0.09 eV at 0. In that cell they and the perfect crystal were last relaxed with four k-points in place of one, which by itself changed their energies by up to 0.06 eV, except that a state with a trapped or a widely spread carrier kept one, and takes that change from a state without it. HSE06 wasn't run in that cell, and its energies at those charges are given the same changes. Any other charge takes the change of the nearest one that was repeated without a trapped carrier. Where its own electron is spread and not trapped, that state takes the change of the one without it.", "As the Fermi level rises through the gap, the defect's charge goes from +1 to 0. (+1/0) lies 0.93 eV above the valence-band top and 0.41 eV below the conduction-band bottom. No negative state was found to be stable in the gap (but no starting structure put a second electron into the first one's distortion).", "Counting from the valence-band top, the study from r²SCAN+rVV10's energies, in HSE06's gap of 1.33 eV on r²SCAN's structure, has (+1/0) at 0.98 eV. That study's energy at a charge of 0 isn't plain r²SCAN's, whose self-interaction tends to spread a carrier. The trapped electron's energy is taken from its orbital, as calculated in the same structure without that carrier.", "At a charge of +1, it has 2 As at 2.61 Å and 2 Sb at 2.77 Å, where Al had 2 As at 2.50 Å and 2 Sb at 2.62 Å. At a charge of 0, with one unpaired electron and 71% of the atoms' spin on one Zr, it has 2 As at 2.64 Å and 2 Sb at 2.84 Å, where Al had 2 As at 2.50 Å and 2 Sb at 2.62 Å, and lies 0.3 Å off the site.", "The defect's own relaxation in HSE06 gained 0.01 eV at +1, 0.01 eV at 0 and 0.01 eV at −1. With self-interaction taken out, the study in r²SCAN traps an electron 0.35 eV from the conduction-band bottom, at a charge of 0. Methods can differ by half an eV or more on such a carrier, even on one structure.", "At a charge of 0 the defect can capture a hole from the valence-band top, which frees 0.93 eV. The atoms then move, by 2.5 amu^½ Å in mass-weighted distance, and give 0.15 eV to phonons, so the emission peaks at 0.78 eV. Of that relaxation, 0.04 eV is the correction for the cell's size, mostly for the ions' polarisation beyond it. The motion and its forces are only those within the cell. By the forces that set off that motion, the phonons' mean energy is 28 meV, and so the Huang–Rhys factor is 5.5. That makes the band 0.15 eV wide at half its height in the cold, and 0.22 eV at 300 K. The two states' parabolas cross 1.0 eV up, which is the classical barrier to capture without light. Any error in HSE06's gap passes into these energies. Stiff modes rule the phonons' mean energy, so the Huang–Rhys factor is a lower bound. This isn't the light of a transition within Zr's own d or f shells, which wasn't calculated. This hybrid's light, as it's calculated here, wasn't checked against measurement. This capture's relaxation rests on one k-point in the first supercell, and has no usable check on more. ", "Where Zr has a partly filled d or f shell, its levels are less sure, since its starting structures and spins come from semilocal functionals, and a hybrid too can misplace such a shell."], "on DD-RSH-CAM": ["Our DFT code then relaxed the perfect cell and five of the defect's structures in DD-RSH-CAM, on the same lattice but without dispersion forces. The perfect cell's atoms moved by up to 0.01 Å, which gained 0.00 eV, and the defect's structures were given the same moves beforehand. The valence-band top and the gap of 1.42 eV are DD-RSH-CAM's by our DFT code for the crystal's own cell, whose atoms were relaxed likewise, but on a k-mesh and with its symmetry kept. That widened the gap by 0.01 eV. DD-RSH-CAM's share of exact exchange falls from 100% at short range to 11% at long range, which is the inverse of the crystal's electronic permittivity, and is half way between at 0.4 Å.", "At each structure's end our DFT code searched for a lower electronic state, with the net spin free. The atoms were held in that search, so it can miss a state that is lower only once they have moved. For the states that count it found none more than 0.03 eV lower.", "With r²SCAN+rVV10, VASP also relaxed the states that are stable or nearly so in a larger supercell, of 96 atoms whose images lie 14.5 Å apart, and corrected them likewise. That changed their energies by +0.01 eV at +1 and +0.09 eV at 0. In that cell they and the perfect crystal were last relaxed with four k-points in place of one, which by itself changed their energies by up to 0.06 eV, except that a state with a trapped or a widely spread carrier kept one, and takes that change from a state without it. DD-RSH-CAM wasn't run in that cell, and its energies at those charges are given the same changes. Any other charge takes the change of the nearest one that was repeated without a trapped carrier. Where its own electron is spread and not trapped, that state takes the change of the one without it.", "As the Fermi level rises through the gap, the defect's charge goes from +1 to 0. (+1/0) lies 0.97 eV above the valence-band top and 0.46 eV below the conduction-band bottom. No negative state was found to be stable in the gap (but no starting structure put a second electron into the first one's distortion).", "Counting from the valence-band top, the study from r²SCAN+rVV10's energies, in HSE06's gap of 1.3 eV, has (+1/0) at 0.98 eV. That puts (+1/0) 0.35 eV below HSE06's conduction-band bottom. That study's energy at a charge of 0 isn't plain r²SCAN's, whose self-interaction tends to spread a carrier. The trapped electron's energy is taken from its orbital, as calculated in the same structure without that carrier.", "At a charge of +1, it has 2 As at 2.61 Å and 2 Sb at 2.77 Å, where Al had 2 As at 2.50 Å and 2 Sb at 2.62 Å. At a charge of 0, with one unpaired electron and 70% of the atoms' spin on one Zr, it has 2 As at 2.64 Å and 2 Sb at 2.83 Å, where Al had 2 As at 2.50 Å and 2 Sb at 2.62 Å, and lies 0.3 Å off the site.", "The defect's own relaxation in DD-RSH-CAM gained 0.01 eV at +1, 0.01 eV at 0 and 0.01 eV at −1. With self-interaction taken out, the study in r²SCAN traps an electron 0.35 eV from the conduction-band bottom, at a charge of 0. Methods can differ by half an eV or more on such a carrier, even on one structure.", "At a charge of 0 the defect can capture a hole from the valence-band top, which frees 0.97 eV. The atoms then move, by 2.6 amu^½ Å in mass-weighted distance, and give 0.15 eV to phonons, so the emission peaks at 0.82 eV. Of that relaxation, 0.04 eV is the correction for the cell's size, mostly for the ions' polarisation beyond it. The motion and its forces are only those within the cell. By the forces that set off that motion, the phonons' mean energy is 28 meV, and so the Huang–Rhys factor is 5.3. That makes the band 0.15 eV wide at half its height in the cold, and 0.21 eV at 300 K. The two states' parabolas cross 1.1 eV up, which is the classical barrier to capture without light. Any error in DD-RSH-CAM's gap passes into these energies. Stiff modes rule the phonons' mean energy, so the Huang–Rhys factor is a lower bound. This isn't the light of a transition within Zr's own d or f shells, which wasn't calculated. This hybrid's light, as it's calculated here, wasn't checked against measurement. This capture's relaxation rests on one k-point in the first supercell, and has no usable check on more. ", "Where Zr has a partly filled d or f shell, its levels are less sure, since its starting structures and spins come from semilocal functionals, and a hybrid too can misplace such a shell."]}, "run_times": ["HSE06 single point, with a search for lower states, in our DFT code, 2 runs (48 atoms): 56 to 80 s each on 8 vCPUs (AMD EPYC).", "HSE06 relaxation, with a search for lower states, in our DFT code, 6 runs (48 atoms): 55 to 870 s each on 8 vCPUs (AMD EPYC, Intel Xeon).", "HSE06 band edges of the host in our DFT code (4 atoms): 5 s on 16 vCPUs (AMD EPYC).", "HSE06 relaxation of the host's own cell in our DFT code (4 atoms): 9 s on 8 vCPUs (AMD EPYC).", "HSE06 band edges of the host in our DFT code (4 atoms): 7 s on 8 vCPUs (AMD EPYC).", "DD-RSH-CAM single point, with a search for lower states, in our DFT code, 2 runs (48 atoms): 116 to 162 s each on 8 vCPUs (AMD EPYC, Intel Xeon).", "DD-RSH-CAM relaxation, with a search for lower states, in our DFT code, 6 runs (48 atoms): 111 to 1,280 s each on 8 vCPUs (AMD EPYC, Intel Xeon).", "DD-RSH-CAM band edges of the host in our DFT code (4 atoms): 6 s on 16 vCPUs (AMD EPYC).", "DD-RSH-CAM relaxation of the host's own cell in our DFT code (4 atoms): 16 s on 8 vCPUs (Intel Xeon).", "DD-RSH-CAM band edges of the host in our DFT code (4 atoms): 11 s on 8 vCPUs (AMD EPYC).", "HSE06 single point of a reference in our DFT code, 2 runs (1 to 2 atoms): 11 to 18 s each on 8 vCPUs (AMD EPYC).", "r²SCAN+rVV10 single point, with a search for lower states, in our DFT code, 3 runs (48 atoms): 30 to 58 s each on 8 vCPUs (AMD EPYC, Intel Xeon).", "r²SCAN+rVV10 single point of a reference in our DFT code, 2 runs (1 to 2 atoms): 4 to 17 s each on 8 vCPUs (AMD EPYC, Intel Xeon)."]}